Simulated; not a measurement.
{"step": "Al(EtCp)(CH3)2* → Al(EtCp)(CH3)* + CH3*", "abbreviations": {"EtCp": "ethylcyclopentadienyl, C7H9"}, "face": "RuAl(100)", "about": "Part of a network of reactions for the thermal atomic layer deposition of RuAl on itself. The slab was cut from the crystal at rev-vdW-DF2's lattice (a = 2.993 Å), and is 8.8 Å thick, with its lowest 57% of atoms held and Al outermost. In rev-vdW-DF2 it had the lowest surface energy of 8 endings of 5 low-index faces that aren't polar, each in its smallest cell, at chemical potentials midway between those of the film's equilibria with its two neighbouring solids. In rev-vdW-DF2's tests of this slab with Cl, CO and an adatom, a finer k-mesh than the energies' moved an energy of adsorption by up to 0.02 eV (0.9%), a wider cell (where the site was the same) by 0.02 eV (0.9%), and more held layers by 0.02 eV (1.2%), where the percentages are of those energies' mean size.", "method": "Plane-wave PAW DFT in our DFT code. rev-vdW-DF2 made the structures and vibrations, from starts that learned potentials proposed, and r²SCAN+rVV10, optB88-vdW and RPBE are single points on those structures. optB88-vdW is close kin to rev-vdW-DF2, so their agreement shows little, and RPBE has no dispersion, so it binds large fragments too weakly. A star marks what is adsorbed. Each fragment is alone in its cell on a clean face, where a film that grows is crowded and rough. Energies are electronic, with no zero-point energy unless they say so. The slab is Al72Ru54, with its lowest 72 atoms held, in a cell of 1.61 nm² by 27.5 Å, with a dipole correction. Its k-mesh is 2×2 shifted for structures and 3×3 for energies, which are extrapolated from a Gaussian smearing of 0.2 eV. Each energy had a search for lower electronic states. rev-vdW-DF2's also tested for a magnet, and the other methods have spin only where it found one. Wavenumbers are with the slab held still, so by the reduced mass the stretch of a bond to one of its atoms is too low, by up to about half where that atom is much the lighter. Reactants and products are each at their lowest found, and apart, from runs that aren't among those timed here. Free molecules and solids were relaxed in rev-vdW-DF2 too, in cells and meshes of their own, and each method has one cutoff for them and the slab. Atoms count as bonded within 1.22 times the sum of their covalent radii plus 0.1 Å, and hollows of different stacking aren't told apart.", "search": "The learned potential PET-MAD began 18 scans and 40 guesses with the bonds half made, and refined the lowest, which it also tried at 24 other places. Another learned potential climbed from 32 copies of the lowest tops. DFT tried 4 of the lowest paths, and a lower one may exist. Moves between sites and conformers are taken to be faster than the step. One calculator jumped between all these structures, which is the likely cause of any warning on its trajectory's energy.", "known_errors": ["Against 15 barriers of small molecules on Ru, Rh, Ir and NiAl, derived from measurements (three are those of functionals that match molecular beams, one of them RPBE), the mean absolute error was 0.41 eV (46% of the mean size) in rev-vdW-DF2, 0.50 (55%) in r²SCAN+rVV10, 0.35 (39%) in optB88-vdW and 0.16 (18%) in RPBE. On average rev-vdW-DF2 put the 7 from the gas 0.56 eV (77%) too low, the 5 splittings on the surface 0.29 eV (31%) too low and the 3 recombinations 0.28 eV (22%) too high. In rev-vdW-DF2, 29 differences between them of over 0.2 eV (0.87 on average) were 58% off, and 86% had the right sign. So rev-vdW-DF2 missed our pass mark (0.2 eV and 25%, with differences under 50% off and 85% right in sign). RPBE met it. Trends between faces are barely tested. No measured case had a halogen, a precursor or a large ligand, or was on Mo or a silicide.", "In all 26 whole reactions that were checked against tabulated enthalpies (of metal halides, carbonyls and RuO₄), all four methods put the way from the gaseous precursor to the film too far uphill, by a mean 1.6 to 1.9 eV a molecule (47% to 57% of the mean size). Their spread doesn't show this error, and how it's shared among the steps is unknown.", "A random 162 steps were searched again on PET-MAD alone, about three times as hard and from another seed. In rev-vdW-DF2 its top was over 0.1 eV lower (about 14% of a typical barrier) in 24, and that much higher in 11. Only 10 of the lower ones were converged saddles that lead to the products, and those were at most 0.5 eV lower.", "As a test of the program alone, VASP made r²SCAN+rVV10 single points on the same structures for 1099 steps of smaller fragments without spin. Its barriers differed from our DFT code's by a mean 0.004 eV (0.6% of their mean size), and by at most 0.03."], "outcome": "The top is a saddle that was converged on DFT's forces, with a negative curvature along its mode. DFT relaxations from its two sides gave the structures before and after it. Those could stop at 0.05 eV/Å, so either may be a shelf and no true minimum.", "top_above_the_reactants_eV": {"optB88-vdW": 0.92, "RPBE": 0.8}, "top_above_the_free_molecule_eV": {"r²SCAN+rVV10": -0.79, "optB88-vdW": -0.91, "RPBE": 0.58, "signs": "differ, but only by RPBE's"}, "reaction_energy_eV": {"rev-vdW-DF2": 0.16, "r²SCAN+rVV10": 0.22, "optB88-vdW": 0.15, "RPBE": 0.12, "range": "0.10 eV, 62% of their mean size (0.07 eV without RPBE)", "signs": "agree"}, "rates": {"about": "By transition-state theory, at kT/h over the highest in free energy of the top and the two sides, with no tunnelling, diffusion or count of equivalent paths. Where two fragments meet, a constant is per site, and is to be multiplied by both coverages. The adsorbate's atoms vibrate harmonically on a rigid slab, with imaginary modes and those under 50 cm⁻¹ raised to that, which understates the entropy of what is loosely bound.", "°C": [200, 300, 400], "forward": {"rev-vdW-DF2_zero_point_change_to_the_top_eV": 0.02, "rev-vdW-DF2_prefactor_over_the_top_at_300_°C_per_s": "2.2e+13", "log10_rate_constant_per_s": {"rev-vdW-DF2": [3.0, 4.9, 6.2], "r²SCAN+rVV10": [3.0, 4.9, 6.2], "optB88-vdW": [3.3, 5.1, 6.4], "RPBE": [4.6, 6.1, 7.3], "range": [1.6, 1.2, 1.1], "range_without_RPBE": [0.3, 0.2, 0.2]}}, "backward": {"rev-vdW-DF2_zero_point_change_to_the_top_eV": 0.01, "rev-vdW-DF2_prefactor_over_the_top_at_300_°C_per_s": "1.2e+13", "log10_rate_constant_per_s": {"rev-vdW-DF2": [4.4, 6.0, 7.1], "r²SCAN+rVV10": [5.1, 6.5, 7.5], "optB88-vdW": [4.6, 6.2, 7.2], "RPBE": [5.6, 7.0, 7.9], "range": [1.2, 1.0, 0.8], "range_without_RPBE": [0.7, 0.5, 0.4]}}, "from_the_gas": {"about": "Of an ideal gas that is trapped at every collision, and then either leaves or takes this step, on 15 sites a nm².", "collisions_per_site_and_s_at_10_Pa": [6600.0, 6000.0, 5500.0], "log10_chance_per_collision": {"rev-vdW-DF2": [0.0, -0.1, -0.5], "r²SCAN+rVV10": [0.0, -0.2, -0.7], "optB88-vdW": [0.0, 0.0, -0.2], "RPBE": [-13.0, -11.8, -10.9], "range": [13.0, 11.8, 10.7], "range_without_RPBE": [0.0, 0.2, 0.5]}}}, "in_rev-vdW-DF2": {"apart": {"Al(EtCp)(CH3)2*": "Al to 3 Al and 1 Ru; C to 1 Al (×4)", "Al(EtCp)(CH3)*": "Al to 4 Al and 1 Ru; C to 1 Al (×3)", "CH3*": "C to 1 Al"}, "along_the_path": {"before": {"eV_against_the_top_on_the_structures_mesh": -0.78, "parting_Al1–C6_Å": 2.13, "bonded": "Al to 4 Al and 1 Ru; C to 1 Al (×2)"}, "top": {"eV_against_the_top_on_the_structures_mesh": 0.0, "parting_Al1–C6_Å": 3.56, "bonded": "Al to 4 Al and 1 Ru; C to 2 Al"}, "after": {"eV_against_the_top_on_the_structures_mesh": -0.53, "parting_Al1–C6_Å": 4.6, "bonded": "Al to 4 Al and 1 Ru; C to 1 Al (×2)"}}, "at_the_top": {"bonds_to_the_slab_Å": {"Al1–Ru(s)": [2.42], "Al1–Al(s)": [2.66, 2.87, 2.93, 3.08], "C6–Al(s)": [2.25, 2.34]}, "own_bonds_Å": {"Al1–C2": 2.05, "C10–C14": 1.53, "C14–C17": 1.5, "C17–C18": 1.42, "C18–C20": 1.42, "Al1–C22": 2.24, "C20–C22": 1.41, "Al1–C24": 2.23, "C17–C24": 1.42, "C22–C24": 1.46}, "bader_charge_e": -0.53, "bader_charges_e": {"Al1": 1.92, "C2": -0.75, "C6": -0.79, "C10": 0.03, "C14": 0.05, "C17": -0.04, "C18": -0.24, "C20": -0.07, "C22": -0.32, "C24": -0.34}, "work_function_eV": {"clean": 3.39, "with_it": 3.24}, "d_band_centre_of_the_bonded_atoms_when_clean_eV": -1.23, "largest_move_of_a_slab_atom_Å": 0.68, "wavenumbers_cm-1": "210i 32 44 67 77 90 107 131 147 163 166 174 180 190 205 232 254 323 325 369 391 413 515 562 587 592 594 606 636 724 748 762 789 830 845 902 972 993 1038 1042 1055 1065 1142 1193 1200 1203 1231 1296 1346 1362 1367 1371 1377 1385 1397 1400 1418 1446 1453 1472 2821 2852 2877 2917 2931 2935 2945 2983 2996 3009 3014 3096 3108 3120 3128", "structure_Å": "Al1 0.00 0.00 1.83; C2 -1.85 0.08 2.71; H3 -2.83 -0.07 2.22; H4 -1.92 1.09 3.17; H5 -1.84 -0.66 3.53; C6 -0.82 -3.45 2.05; H7 -1.12 -4.48 2.34; H8 -1.46 -2.76 2.61; H9 0.20 -3.41 2.47; C10 2.39 -3.20 4.56; H11 1.29 -3.28 4.62; H12 2.79 -4.23 4.55; H13 2.74 -2.71 5.48; C14 2.83 -2.43 3.32; H15 3.94 -2.44 3.24; H16 2.49 -2.97 2.41; C17 2.36 -1.01 3.26; C18 3.12 0.09 2.79; H19 4.17 0.05 2.50; C20 2.37 1.28 3.00; H21 2.69 2.29 2.76; C22 1.12 0.93 3.54; H23 0.38 1.62 3.95; C24 1.11 -0.52 3.69; H25 0.37 -1.09 4.26; Ru(s) 0.33 -0.09 -0.57; Al(s) 0.20 -2.43 0.21; Al(s) 0.34 2.24 0.07; Al(s) 2.63 -0.03 0.23; Al(s) -2.00 -0.06 0.08; Al(s) -1.71 -4.18 0.11"}}, "notes": ["Whatever has over nine atoms other than H is in a wider cell than the rest. Each energy is taken against its own cell's clean slab.", "No barrier was sought between the gas and its adsorbed state."], "doubts": ["Some of these results are doubtful; see the notes after them."], "notes_on_the_results": {"doubts": ["Al(EtCp)(CH3)2* has a ring that lies on the slab, and holds its Al by only one carbon, so it's well on the way to splitting."]}, "run_times": ["a search for a fragment's poses with the learned potential PET-MAD (151 atoms): 1,761 s on 16 vCPUs (AMD EPYC).", "a search for a step's saddles with the learned potential PET-MAD (151 atoms): 3,847 s on 16 vCPUs (AMD EPYC).", "rev-vdW-DF2 search for a saddle and its ends in our DFT code, with the learned potential PET-MAD choosing the steps, 2 runs (151 atoms): 1,465 to 2,314 s each on 16 vCPUs (AMD EPYC).", "rev-vdW-DF2 relaxation of a slab in our DFT code (126 atoms): 84 s on 16 vCPUs (AMD EPYC).", "rev-vdW-DF2 single point on a slab in our DFT code, with a search for lower electronic states, 3 runs (126 to 151 atoms): 52 to 442 s each on 16 vCPUs (AMD EPYC).", "r²SCAN+rVV10 single point on a slab in our DFT code, with a search for lower electronic states, 2 runs (126 to 151 atoms): 234 to 325 s each on 16 vCPUs (AMD EPYC).", "optB88-vdW single point on a slab in our DFT code, with a search for lower electronic states, 2 runs (126 to 151 atoms): 91 to 120 s each on 16 vCPUs (AMD EPYC).", "RPBE single point on a slab in our DFT code, with a search for lower electronic states, 2 runs (126 to 151 atoms): 63 to 98 s each on 16 vCPUs (AMD EPYC).", "searches for saddles and their ends with a learned potential, and not DFT (151 atoms): 39 s on one shared H100.", "rev-vdW-DF2 force constants of an adsorbate by finite differences in our DFT code, 5 runs (151 atoms): 728 to 1,174 s each on 16 vCPUs (AMD EPYC)."]}